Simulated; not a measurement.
{"formula": "La4Co3RuSi4", "space_group": "P-4m2", "property": "magnetic ground state among collinear orders", "method": {"name": "r²SCAN", "program": "dft", "known_error": "On metals of V to Ni other than oxides and halides in our tests, it told rightly whether a magnet has a net moment or is an antiferromagnet in 82 of 96, made strong magnets' net moments 14% too large on average, and gave moments to 13 of 22 that have no magnetic order. Its competing phases and elements may have used any of our builds. Put on one zero, their energies agreed within 0.13 meV per atom in nine of ten, but about one magnetic run in fifty ended in another state."}, "notes": ["The moments are spins alone, and a site's is that within a sphere whose radius is about 0.4 of its atom's shortest bond.", "A label such as Co1 counts that element's sites, in the structure's order.", "r²SCAN puts the magnetic metals Cr, Fe and Co too low in energy beside many of their compounds, so one that has been made can seem unstable, most of all where that element is among its competing phases.", "Plain r²SCAN's moments in the antiferromagnetic metals that we tested were about right where the measured ones are large, but 1 to 2 μB too high where those are about 2 μB or less. Plain r²SCAN also gives moments, small or large, to many metals that have no magnetic order."], "caution": "Some of these results are doubtful; see the notes after them.", "structure": {"cell": {"a": 4.077, "c": 14.815}, "sites": [["La", "2g", 0, 0.5, 0.1511], ["La", "2g", 0, 0.5, 0.6561], ["Co", "1a", 0, 0, 0], ["Co", "1b", 0.5, 0.5, 0], ["Co", "1c", 0.5, 0.5, 0.5], ["Ru", "1d", 0, 0, 0.5], ["Si", "2g", 0, 0.5, 0.4189], ["Si", "2g", 0, 0.5, 0.9224]], "relaxed_in": "r²SCAN", "starting_structure": "a calculated one, made by putting other elements into a structure from the Materials Project or the Crystallography Open Database and relaxing it with the learned potential PET-OMat"}, "values": {"magnetic_order": "antiferromagnetic", "kind_of_order_is_decided_in_this_method": false, "net_moment_μB_per_formula_unit": 0.0, "site_moments_μB": {"Co1": [0.88, -0.88], "Co2": [0.88, -0.88]}, "list_of_orders": [{"order": "spins opposed in none of the Co1–Co2 pairs at 2.89 Å, none of the Co1–Co1 pairs at 4.08 Å and all at 14.73 Å (0.7 μB on Co)", "energy_meV_per_magnetic_atom": 0.0}, {"order": "parallel spins (0.7 μB on Co)", "energy_meV_per_magnetic_atom": 0}, {"order": "spins opposed in half of the Co1–Co2 pairs at 2.89 Å, all of the Co1–Co1 pairs at 4.08 Å and all at 14.73 Å", "energy_meV_per_magnetic_atom": 6.5}, {"order": "the ground state's order (spins opposed in half of the Co1–Co2 pairs at 2.89 Å, all of the Co1–Co1 pairs at 4.08 Å and none at 14.73 Å)", "energy_meV_per_magnetic_atom": 6.5}, {"order": "spins opposed in all of the Co1–Co2 pairs at 2.89 Å, none of the Co1–Co1 pairs at 4.08 Å and none at 14.73 Å (0.7 μB on Co)", "energy_meV_per_magnetic_atom": 83}]}, "ground_state": {"method": "r²SCAN", "program": "dft", "energy_above_hull_meV_per_atom": 6}, "notes_on_the_results": {"notes": ["By their coarse meshes of k-points, the list's energies can be several meV off.", "The magnetic order is undecided, since the lowest states are too close to rank with confidence. One of them has a net moment of 0.8 μB per formula unit, and the values are for another. Spins are opposed in half of the Co1–Co2 pairs at 2.88 Å and in all of the Co1–Co1 pairs at 4.08 Å. The spins form alternating (110) layers, 2.9 Å apart.", "This is the lowest state found from 12 collinear starts. The list's distances and energies, per magnetic atom, are from rougher runs with fewer k-points, on the structure relaxed from parallel spins. With the two compared states relaxed and with the full k-points, this state lies 2.2 meV per magnetic atom below parallel spins. The order that is lowest in the list has no final run to set against this one, so the pattern of the opposed spins is in doubt. The list leaves out further states, from +18.7 up. The atoms that count as magnetic here are 2/3 of the Co.", "In its magnetic order, a distortion strains the crystal by up to 0.4%, which is averaged out in the structure that is given."]}}